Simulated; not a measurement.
{"material": "amorphous SiO₂/largely crystalline HfO₂ with an oxide layer of 50% Ce and 50% Po", "family": "dipole layers between amorphous silica and largely crystalline hafnia", "design": {"dopant": "Ce", "codopant": "Po", "share": 50}, "added_cations_1e14_per_cm2": {"Ce": 3.63, "Po": 3.63}, "method": "Learned potentials made this structure. NEP89 quenched the two films, and PET-MAD relaxed them, and then, with every mass set to 25 u, melted the middle of the stack at 5000 K, held it at 3200 K for 4.5 ps, cooled it to 1400 K in 9 ps and then to 100 K, and relaxed it. r²SCAN at 500 eV (PAW, Γ point, dipole correction) then relaxed it for up to 12 steps, towards 0.12 eV/Å. Atoms tagged 0 stayed where the potentials put them, and those tagged 2 moved as one body. The undoped stacks' and crystalline oxides' values were calculated beforehand in the DFT code, with the same PAW files. A threshold shift is the vacuum step of a blank, which is the same stack with a layer of HfO₂, less this stack's.", "check_against_measurements": "This method missed its check: for six elements, differences between mean shifts were 0.32 V off, where 0.25 was allowed and predicting no change gives 0.44. That supports a large change's direction, and not its size. The other quantities are unchecked. No measured shift was compared for Ce. No measured shift was compared for Po.", "limits": "There is no silicon channel, gate metal or fixed charge, and the layer was put at the interface by hand. The potentials have no explicit long-range electrostatics. PET-MAD's energies favour large dipoles more than r²SCAN's do, so it probably exaggerates differences between layers. The slab's free faces can set its gap. The melt's height is fixed by an assumed volume for each oxide, which the added thickness mostly repeats.", "note": "This is one small glass. Its step scatters from glass to glass by 0.6 to 1.2 V, depending on the layer, so only the mean of many is a prediction. A state's shares are as the DFT code divides it among the atoms, and another division would give other shares.", "zero_of_the_shifts": "The blank only adds HfO₂ to HfO₂, which should shift nothing, yet its vacuum step lies 0.26 ± 0.05 V from that of the stack with no layer, for an unknown cause. So the zero of these shifts is unsure by about that much, and those from the blank were mostly more negative than the measured ones.", "threshold_shift_of_all_cells_V": {"mean": -0.741, "standard_error": 0.06, "cells": 122, "mean_from_the_stack_with_no_layer": -0.474}, "r2SCAN": {"vacuum_step_hafnia_less_silica_eV": -1.319, "slab_gap_eV": 1.937, "highest_filled_state_shares": {"Si": 0.01, "O": 0.9, "Hf": 0.02, "Po": 0.0, "Ce": 0.07}, "lowest_empty_state_shares": {"Si": 0.0, "O": 0.05, "Hf": 0.0, "Po": 0.0, "Ce": 0.94}, "threshold_shift_V": 0.698, "largest_force_left_eV_per_angstrom": 0.59, "dopants": {"Ce": {"effective_coordination_number": 4.47, "oxygen_bond_angstrom": 2.176, "share_of_its_oxygens_on_Si": 0.56, "share_of_its_oxygens_on_Hf": 0.22}, "Po": {"effective_coordination_number": 3.52, "oxygen_bond_angstrom": 2.081, "share_of_its_oxygens_on_Si": 0.43, "share_of_its_oxygens_on_Hf": 0.21}}, "Si_O_Si_bridges": 40, "oxygens_on_one_Si": 16, "O_O_bonds": 0}, "structure_from_the_learned_potentials": {"cell_angstrom": [10.5, 10.5, 30.0], "elements": "Si O O Si Si O O O O Si O O O Si O Si O Si O O O O Si O Si Si Si Si O O Si O O O Si Si Si Si O O O O Si O O O Si O O O O O O O O Si O O O O O O O O O Si O Si O Si O Si O O O Hf O O Hf O Hf Hf Hf O O Hf Hf O Hf O O O Hf O Hf O O O O O Hf Hf O O Hf O Hf O O O O O O Hf Hf O O Hf O O O O O Hf O Hf O O O Hf O Hf O O O Hf Hf O O Hf O O O O O Po O O O O O O Po O O O O O O O Po Ce O Ce Ce Po O Ce", "tags": "011110101110101011011100011100110011010010000101001111111101111000100001212211212121211222211211112122212211112111122122121122222212211212112121111111111111111111111111", "positions_angstrom": [[6.169, 8.598, 8.568], [5.855, 1.954, 16.051], [9.979, 3.095, 9.958], [7.249, 0.563, 12.757], [6.889, 2.378, 14.92], [3.147, 6.063, 6.809], [1.447, 4.78, 10.804], [7.966, 6.501, 6.065], [5.575, 7.875, 9.852], [8.225, 5.661, 11.906], [9.354, 7.318, 15.994], [3.481, 0.656, 8.228], [6.007, 3.193, 13.761], [1.668, 5.991, 7.499], [3.848, 8.689, 11.553], [1.436, 3.488, 6.2], [8.441, 10.092, 12.201], [9.34, 3.703, 16.153], [7.749, 8.847, 8.759], [0.261, 9.176, 19.398], [5.049, 1.136, 10.224], [3.695, 6.158, 10.736], [9.06, 3.06, 6.545], [9.16, 4.525, 7.19], [2.323, 1.757, 8.416], [0.21, 3.81, 11.262], [6.248, 3.251, 12.141], [2.093, 6.224, 10.523], [2.502, 4.258, 5.186], [5.231, 5.897, 5.409], [8.655, 7.713, 9.542], [7.074, 1.887, 11.816], [0.892, 1.212, 8.938], [1.892, 6.64, 8.979], [4.697, 7.383, 11.093], [0.479, 7.284, 16.398], [6.396, 6.218, 6.553], [9.595, 10.017, 11.052], [6.425, 4.864, 7.49], [9.197, 1.808, 7.579], [8.027, 6.259, 13.448], [5.918, 7.503, 7.408], [6.14, 3.351, 6.913], [2.119, 2.193, 6.864], [5.834, 2.175, 7.982], [2.969, 2.701, 9.605], [3.899, 4.96, 5.836], [2.415, 4.34, 16.806], [10.445, 3.09, 5.605], [4.702, 3.563, 6.164], [1.271, 6.54, 15.197], [3.181, 1.3, 11.945], [1.432, 7.325, 11.503], [9.63, 4.891, 11.852], [5.527, 7.077, 12.446], [3.931, 2.158, 10.825], [4.788, 3.369, 11.466], [9.138, 0.635, 9.995], [7.493, 2.953, 6.03], [3.707, 3.54, 19.047], [7.052, 4.569, 11.724], [9.757, 8.615, 10.275], [7.94, 3.53, 15.318], [9.209, 6.753, 8.396], [0.376, 6.528, 6.578], [5.028, 0.92, 8.647], [0.544, 10.007, 11.82], [9.854, 1.72, 9.061], [5.696, 10.062, 8.147], [9.309, 6.097, 6.948], [1.32, 4.409, 7.559], [0.982, 8.508, 12.506], [7.273, 10.168, 22.996], [7.108, 5.994, 19.038], [2.019, 2.433, 24.761], [5.523, 3.804, 23.286], [0.031, 4.016, 15.101], [3.662, 10.311, 15.03], [3.775, 6.388, 24.389], [2.076, 8.809, 21.21], [2.022, 3.803, 23.288], [5.474, 9.815, 19.271], [9.022, 9.055, 23.289], [0.758, 1.262, 18.978], [5.525, 5.243, 24.812], [7.435, 2.324, 20.698], [0.287, 7.634, 20.695], [7.271, 7.643, 22.804], [0.275, 6.39, 24.389], [0.27, 7.642, 22.804], [9.022, 7.684, 24.762], [5.458, 8.703, 21.086], [2.094, 10.283, 19.662], [5.524, 10.493, 24.811], [2.016, 5.098, 18.661], [3.575, 8.745, 19.155], [3.87, 6.082, 18.94], [9.183, 1.173, 20.668], [2.02, 7.683, 24.764], [8.057, 6.78, 10.74], [2.022, 9.054, 23.29], [7.274, 6.389, 24.388], [3.767, 7.642, 22.805], [3.095, 2.793, 14.778], [0.273, 1.14, 24.386], [0.272, 10.167, 22.998], [0.363, 2.455, 20.587], [9.206, 6.394, 20.353], [1.962, 1.143, 21.119], [2.118, 9.024, 13.499], [0.269, 2.391, 22.802], [5.448, 6.136, 20.905], [0.328, 4.041, 19.22], [8.848, 4.797, 19.108], [7.227, 7.304, 20.641], [9.022, 10.493, 24.812], [3.766, 2.391, 22.803], [5.464, 4.822, 19.298], [0.274, 4.919, 22.999], [2.023, 10.492, 24.813], [2.037, 3.652, 21.178], [5.52, 2.434, 24.757], [1.832, 6.37, 20.416], [3.697, 7.325, 20.616], [2.025, 5.241, 24.814], [3.773, 1.14, 24.387], [9.02, 2.434, 24.758], [3.773, 4.918, 22.998], [5.52, 7.684, 24.76], [9.023, 3.805, 23.286], [5.967, 10.14, 12.965], [7.273, 1.141, 24.385], [3.772, 10.167, 22.999], [0.849, 6.531, 17.802], [5.509, 3.351, 21.056], [5.522, 9.055, 23.288], [3.606, 2.413, 20.743], [7.268, 2.394, 22.802], [3.898, 5.938, 14.539], [8.764, 10.029, 19.531], [9.024, 5.243, 24.812], [8.926, 8.757, 21.202], [7.274, 4.92, 22.996], [0.98, 8.82, 16.458], [7.241, 3.493, 19.102], [8.431, 8.056, 14.36], [10.139, 7.941, 13.208], [0.801, 2.854, 12.42], [7.669, 1.129, 14.236], [2.483, 0.145, 17.58], [7.24, 8.667, 19.2], [5.214, 4.537, 16.905], [5.797, 5.587, 14.989], [6.904, 0.658, 19.752], [0.338, 0.75, 14.732], [4.089, 0.731, 19.793], [9.06, 4.912, 17.177], [5.225, 9.786, 17.332], [9.635, 2.362, 16.975], [6.196, 7.586, 15.178], [3.418, 9.101, 16.68], [0.144, 0.492, 16.896], [8.905, 10.191, 17.586], [1.848, 1.025, 13.499], [4.465, 8.76, 13.544], [3.989, 2.776, 16.696], [9.013, 3.654, 21.09], [1.91, 4.684, 14.548]]}, "structure_after_r2SCAN": {"cell_angstrom": [10.5, 10.5, 30.0], "elements": "Si O O Si Si O O O O Si O O O Si O Si O Si O O O O Si O Si Si Si Si O O Si O O O Si Si Si Si O O O O Si O O O Si O O O O O O O O Si O O O O O O O O O Si O Si O Si O Si O O O Hf O O Hf O Hf Hf Hf O O Hf Hf O Hf O O O Hf O Hf O O O O O Hf Hf O O Hf O Hf O O O O O O Hf Hf O O Hf O O O O O Hf O Hf O O O Hf O Hf O O O Hf Hf O O Hf O O O O O Po O O O O O O Po O O O O O O O Po Ce O Ce Ce Po O Ce", "tags": "011110101110101011011100011100110011010010000101001111111101111000100001212211212121211222211211112122212211112111122122121122222212211212112121111111111111111111111111", "positions_angstrom": [[6.169, 8.598, 8.568], [5.572, 2.436, 16.109], [9.947, 3.171, 9.835], [7.228, 0.857, 12.875], [6.592, 2.779, 14.928], [3.147, 6.063, 6.809], [1.355, 4.898, 10.85], [7.966, 6.501, 6.065], [5.504, 7.956, 9.868], [8.142, 5.786, 11.924], [9.043, 7.823, 16.1], [3.481, 0.656, 8.228], [5.658, 3.301, 13.67], [1.668, 5.991, 7.499], [3.808, 8.907, 11.567], [1.436, 3.488, 6.2], [8.444, 10.375, 12.347], [8.882, 4.448, 16.043], [7.749, 8.847, 8.759], [-0.309, 9.834, 19.514], [5.0, 1.127, 10.232], [3.611, 6.33, 10.869], [9.06, 3.06, 6.545], [9.16, 4.525, 7.19], [2.323, 1.757, 8.416], [0.088, 3.906, 11.164], [6.123, 3.408, 12.111], [2.02, 6.336, 10.565], [2.502, 4.258, 5.186], [5.231, 5.897, 5.409], [8.648, 7.735, 9.542], [7.062, 2.106, 11.84], [0.892, 1.212, 8.938], [1.892, 6.64, 8.979], [4.622, 7.571, 11.148], [0.04, 7.91, 16.82], [6.396, 6.218, 6.553], [9.51, 10.129, 11.124], [6.425, 4.864, 7.49], [9.197, 1.808, 7.579], [7.994, 6.465, 13.418], [5.918, 7.503, 7.408], [6.14, 3.351, 6.913], [2.119, 2.193, 6.864], [5.834, 2.175, 7.982], [2.925, 2.715, 9.598], [3.899, 4.96, 5.836], [1.848, 4.882, 17.073], [10.445, 3.09, 5.605], [4.702, 3.563, 6.164], [1.168, 7.292, 15.84], [3.207, 1.484, 12.055], [1.354, 7.482, 11.509], [9.488, 4.942, 11.774], [5.504, 7.279, 12.477], [3.905, 2.195, 10.808], [4.777, 3.48, 11.246], [9.086, 0.696, 10.012], [7.493, 2.953, 6.03], [3.273, 4.155, 19.138], [6.886, 4.779, 11.851], [9.627, 8.685, 10.404], [7.523, 4.081, 15.19], [9.209, 6.753, 8.396], [0.376, 6.528, 6.578], [5.028, 0.92, 8.647], [0.481, 10.14, 11.83], [9.854, 1.72, 9.061], [5.696, 10.062, 8.147], [9.309, 6.097, 6.948], [1.32, 4.409, 7.559], [0.91, 8.665, 12.536], [6.701, 10.829, 23.061], [6.53, 6.653, 19.155], [1.447, 3.093, 24.826], [4.952, 4.465, 23.351], [-0.494, 5.049, 15.039], [3.33, 10.837, 15.016], [3.203, 7.048, 24.454], [1.525, 9.472, 21.262], [1.451, 4.463, 23.353], [4.937, 10.449, 19.322], [8.45, 9.715, 23.354], [0.169, 1.877, 19.037], [4.954, 5.903, 24.877], [6.87, 2.969, 20.778], [-0.265, 8.24, 20.723], [6.7, 8.303, 22.869], [-0.297, 7.05, 24.454], [-0.302, 8.302, 22.869], [8.451, 8.344, 24.827], [4.894, 9.374, 21.139], [1.535, 10.923, 19.697], [4.953, 11.153, 24.876], [1.509, 5.58, 18.983], [3.009, 9.378, 19.191], [3.332, 6.693, 19.094], [8.605, 1.819, 20.756], [1.448, 8.343, 24.829], [7.969, 6.823, 10.696], [1.45, 9.714, 23.355], [6.703, 7.05, 24.453], [3.196, 8.302, 22.87], [2.709, 3.442, 14.844], [-0.299, 1.8, 24.451], [-0.299, 10.828, 23.063], [-0.226, 3.059, 20.652], [8.634, 7.022, 20.458], [1.402, 1.79, 21.166], [2.03, 9.213, 13.539], [-0.303, 3.052, 22.867], [4.91, 6.809, 21.093], [-0.292, 4.611, 19.288], [8.278, 5.452, 19.15], [6.716, 7.987, 20.728], [8.451, 11.153, 24.877], [3.194, 3.052, 22.868], [4.93, 5.505, 19.572], [-0.297, 5.579, 23.064], [1.452, 11.152, 24.878], [1.497, 4.321, 21.134], [4.948, 3.095, 24.822], [1.327, 6.985, 20.636], [3.139, 8.01, 20.715], [1.454, 5.902, 24.878], [3.202, 1.801, 24.452], [8.448, 3.095, 24.823], [3.201, 5.578, 23.063], [4.949, 8.344, 24.825], [8.451, 4.466, 23.351], [5.988, 10.371, 13.06], [6.702, 1.801, 24.45], [3.2, 10.828, 23.064], [0.169, 7.14, 18.261], [4.954, 4.01, 21.178], [4.95, 9.716, 23.352], [3.067, 3.02, 20.812], [6.697, 3.054, 22.866], [3.525, 6.887, 14.397], [8.226, 10.698, 19.579], [8.452, 5.903, 24.877], [8.362, 9.399, 21.27], [6.702, 5.58, 23.061], [0.463, 9.46, 16.884], [6.661, 4.152, 19.188], [8.294, 8.294, 14.296], [10.124, 8.087, 13.326], [0.542, 2.841, 12.266], [7.503, 1.532, 14.352], [2.045, 0.872, 17.588], [6.711, 9.326, 19.265], [4.652, 5.12, 16.386], [5.375, 6.089, 14.429], [6.331, 1.318, 19.821], [0.176, 1.036, 14.764], [3.544, 1.346, 19.876], [8.423, 5.467, 17.204], [4.723, 10.319, 17.373], [9.417, 3.095, 16.699], [6.155, 7.845, 15.057], [2.892, 9.758, 16.73], [-0.34, 1.149, 16.901], [8.36, 10.981, 17.665], [1.658, 1.4, 13.513], [4.262, 9.221, 13.586], [3.733, 3.377, 16.637], [8.433, 4.301, 21.155], [1.594, 5.477, 15.005]]}, "run_times": ["melt and quench of 2 cells with the learned potential PET-MAD, 64 runs (168 atoms): 2,161 to 6,933 s each on 4 vCPUs (AMD EPYC, Intel Xeon).", "r²SCAN relaxation, 127 runs (168 atoms): 713 to 6,654 s each on 16 vCPUs (AMD EPYC, Intel Xeon).", "HSE06 single point, 4 runs (168 atoms): 959 to 1,657 s each on 16 vCPUs (AMD EPYC, Intel Xeon).", "r²SCAN relaxation, with no result as it passed its time limit: 21,604 s on 16 vCPUs (Intel Xeon)."]}